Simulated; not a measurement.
{"molecule": "IrHF", "what": "How fluorohydridoiridium ionises, takes up an electron and breaks into ions, in the gas", "formula": "HFIr", "about": "Each species is calculated as one molecule in vacuum, in its lowest form found. Molecules are chosen to fill series, and some have never been made.", "series": ["The ions of MHF, in the gas", "The ions of IrFX, in the gas", "The ions of IrHX, in the gas", "The ions of IrHₙF, in the gas", "The ions of IrH₂₋ₙFₙ, in the gas", "The ions of IrHFₙ, in the gas", "Ions by the loss of H from MHF, in the gas", "Ions by the loss of X from IrFX, in the gas", "Ions by the loss of H from IrHX, in the gas", "Ions by the loss of H from IrHFₙ, in the gas", "Ions by the loss of F from MHF, in the gas", "Ions by the loss of F from IrFX, in the gas", "Ions by the loss of X from IrHX, in the gas", "Ions by the loss of F from IrHₙF, in the gas", "Ions by the loss of F from IrHFₙ, in the gas"], "method": {"program": "PySCF 2.15.1, with density fitting. Our own code converges most of its orbitals, by direct minimisation, moves the atoms, and does some of its sums in a faster order.", "structures": "Relaxed in ωB97X-D3(BJ) and def2-TZVP (def2-SVP on C and H past 12 atoms), with core potentials beyond Kr, and with diffuse s and p functions for an anion. Differences of its forces gave the harmonic vibrations. Hirshfeld's charges and spins rest on spherical, spin-restricted Hartree–Fock atoms in their ground configurations, with fractional fillings.", "search": "A neutral's shapes, conformers and spins were searched with the learned potential OrbMol-v2, and then with DFT. Each ion was relaxed in its likely spins, first in def2-SVP, from the neutral's structure, from forms that the potential proposed and, with up to 8 atoms, from stretched and bent ones. It's the lowest form that any start reached, even if its bonds changed. Other isomers weren't searched for, and may lie lower.", "energies": "Differences of single points on those structures, with all electrons and scalar relativity (X2C), in x2c-TZVPPall with diffuse s, p and d functions (on H, x2c-TZVPall with a diffuse s). Each electronic state is the lowest found in ωB97X-D3(BJ), and the other methods start from it. Open shells are unrestricted, and so is a singlet where that was found to lower it. The main method is ωB97M-V, whose VV10 term is added after convergence, and B2GP-PLYP is a double hybrid. Each species has the spin that is lowest in ωB97M-V, unless all three other functionals put another lower. PBE0, and r²SCAN more so, tend to spread a hole or an extra electron too widely, which makes such ions too stable. An anion counts only if it holds its electron, in ωB97M-V and at its own structure, since the energy of one that doesn't depends on the basis.", "CCSD(T)": "On BHandHLYP's determinant of the same state, in x2c-QZVPPall with diffuse s to f functions (on H, x2c-TZVPPall with diffuse s and p). The empty orbitals are cut to the natural ones with fillings over about 10⁻⁴, and MP2 adds the rest. The valence is correlated, with the outer core of groups 1 to 12 and the filled d shell of groups 13 and 14. It isn't extrapolated to a complete basis.", "shared_terms": "Every method's value includes the same spin–orbit shift, from two-component X2C with Boettger's screening, in a split-valence basis, with 30% exact and 70% non-collinear Slater exchange, whose spin part is scaled where a transition metal's spin would otherwise change. In tests that scaling itself lowered a state by up to 0.14 eV (2% of an ionisation energy), and which states had it isn't recorded. The shift can also miss much of a degenerate level's lowering, which matters most in small radicals of heavy metals. Adiabatic values and thresholds are for 0 K, with the same unscaled zero-point energies. Vertical ones have none. An affinity is positive where the anion lies below the neutral.", "neutrals_whose_search_was_refined_in_PBE0-D3(BJ)_in_dft": ["IrF"]}, "checks_against_measurements": ["On 24 measured vertical ionisation energies of transition metals' compounds (d⁰ and d¹⁰ halides and oxides, metallocenes and two carbonyls), ωB97M-V is off by a mean of 0.22 eV (2.3%), which passes the limit of 5% that was set beforehand, as do its trends. It had no case like this one, so this counts as unchecked.", "On 23 measured adiabatic ionisation energies of transition metals' compounds (small oxides, carbonyls, Cp compounds and three monofluorides), ωB97M-V is off by a mean of 0.22 eV (2.9%), which passes the limit of 5% that was set beforehand, as do its trends. It had no case like this one, so this counts as unchecked.", "On 36 measured adiabatic electron affinities of transition metals' compounds (mostly oxides and carbonyls, with only two halides), ωB97M-V is off by a mean of 0.20 eV (9.8%), which passes the limit of 12% that was set beforehand, as do its trends. It had no case like this one, so this counts as unchecked.", "On 14 measured vertical detachment energies (two thirds of them of metal halides' closed-shell anions), ωB97M-V is off by a mean of 0.13 eV (2.7%), but that is too few to judge. It gave no value for 1 more. Its mean signed error is -2.0%, and its largest is 0.22 eV. Its differences between related molecules are 17% off, and 5 of the 5 that are clearly not zero have the right sign. The other methods' mean errors are PBE0-D3(BJ) 11.1% on 14, r²SCAN-D4 15.0% on 14, B2GP-PLYP-D3(BJ) 5.4% on 14, CCSD(T) 1.2% on 14.", "On 16 measured thresholds of dissociative ionisation (of halomethanes, three hydrides and three carbonyls), ωB97M-V is off by a mean of 0.25 eV (2.1%), which passes the limit of 3% that was set beforehand, as do its trends. It had no case like this one, so this counts as unchecked.", "Vertical affinities and the other thresholds have no check of their own."], "check_of_the_search": "120 of these molecules, of up to 25 atoms, were drawn at random and calculated again from other starts, with twice the search. Of 63 main-group ones, 59 kept their ionisation energies and adiabatic affinity within 0.05 eV (about 0.5% of an ionisation energy), and in 1 a value changed by over 0.2 eV or only one search found the ion. Of 57 with a transition metal, 54 kept their ionisation energies and adiabatic affinity within 0.05 eV (about 0.5% of an ionisation energy), and in none a value changed by over 0.2 eV or only one search found the ion.", "check_in_a_second_code": "Psi4 1.11 repeated ωB97M-V's single points for 56 small molecules drawn at random, from its own first guess and with no search for the electronic state. Of 99 adiabatic ionisation energies and affinities, 88 agree within 0.02 eV (about 0.2% of an ionisation energy, or 1% of an affinity), and 9 differ by over 0.1 eV. In 8 of those Psi4's total energies are the higher, as they would be if it stopped in a higher state. The median difference is 0.3 meV. ", "doubts": ["Some of these results are doubtful; see the notes after them."], "ionisation": {"vertical_ionisation_energy": {"eV": {"ωB97M-V": 9.54, "PBE0-D3(BJ)": 9.5, "r²SCAN-D4": 9.44, "B2GP-PLYP-D3(BJ)": 9.57, "CCSD(T)": 9.53}, "agreement": "They agree on its sign, and span 0.13 eV (1% of ωB97M-V's).", "of_which_eV": {"spin–orbit": 0.0}}, "adiabatic_ionisation_energy": {"eV": {"ωB97M-V": 9.39, "PBE0-D3(BJ)": 9.34, "r²SCAN-D4": 9.3, "B2GP-PLYP-D3(BJ)": 9.42, "CCSD(T)": 9.4}, "agreement": "They agree on its sign, and span 0.12 eV (1% of ωB97M-V's).", "of_which_eV": {"zero-point": 0.02, "spin–orbit": 0.01}}, "the_ion's_relaxation_from_the_neutral's_structure_in_ωB97M-V_eV": -0.18, "the_orbital_that_is_emptied_in_ωB97M-V": {"percent_on": {"Ir 5d": 88, "F 2p": 11}, "rms_radius_Å": 1.1, "without_that_electron_it_is_a": "triplet"}}, "attachment": {"vertical_electron_affinity": {"eV": {"ωB97M-V": 1.49, "PBE0-D3(BJ)": 1.57, "r²SCAN-D4": 1.67, "B2GP-PLYP-D3(BJ)": 1.63, "CCSD(T)": 1.67}, "agreement": "They agree on its sign, and span 0.18 eV (12% of ωB97M-V's).", "of_which_eV": {"spin–orbit": -0.22}}, "adiabatic_electron_affinity": {"eV": {"ωB97M-V": 2.57, "PBE0-D3(BJ)": 2.51, "r²SCAN-D4": 2.59, "B2GP-PLYP-D3(BJ)": 2.63, "CCSD(T)": 2.64}, "agreement": "They agree on its sign, and span 0.13 eV (5% of ωB97M-V's).", "of_which_eV": {"zero-point": 0.01, "spin–orbit": 0.03}}, "anion's_vertical_detachment_energy": {"eV": {"ωB97M-V": 2.69, "PBE0-D3(BJ)": 2.67, "r²SCAN-D4": 2.78, "B2GP-PLYP-D3(BJ)": 2.83, "CCSD(T)": 2.82}, "agreement": "They agree on its sign, and span 0.16 eV (6% of ωB97M-V's).", "of_which_eV": {"spin–orbit": -0.08}}, "the_ion's_relaxation_from_the_neutral's_structure_in_ωB97M-V_eV": -0.82, "the_extra_electron's_orbital_in_the_relaxed_anion_in_ωB97M-V": {"percent_on": {"Ir 6s": 53, "Ir 5d": 44}, "rms_radius_Å": 1.6, "without_that_electron_it_is_a": "quartet"}}, "breaking": {"a_threshold_is": "The least energy that an electron has to bring, for two parts at rest in their lowest forms. An ion can appear later than that, since no barrier or rate of breaking is calculated, and attachment happens only at the molecule's resonances, which aren't calculated either. A negative threshold means that the step gives out energy. To break a bond into neutrals or an ion pair, an electron usually has to excite the molecule first, which can take several eV more than the energy given. Only the breaks that are listed were calculated, and another, such as one within a ligand or the loss of H2 or HX, may need less.", "breaks": [{"parts": [{"species": "IrF", "name": "iridium monofluoride", "spins": {"IrF": "triplet", "IrF⁺": "quartet", "IrF⁻": "quartet"}, "in_ωB97M-V_eV": {"adiabatic ionisation energy": 9.34, "adiabatic electron affinity": 1.61}}, {"species": "H", "name": "hydrogen atom", "spins": {"H": "doublet", "H⁺": "singlet", "H⁻": "singlet"}, "in_ωB97M-V_eV": {"adiabatic ionisation energy": 13.45, "adiabatic electron affinity": 0.76}}], "thresholds": [{"bond dissociation energy at 0 K": "IrHF → IrF + H", "eV": {"ωB97M-V": 2.85, "PBE0-D3(BJ)": 2.86, "r²SCAN-D4": 2.87, "B2GP-PLYP-D3(BJ)": 2.82, "CCSD(T)": 2.94}, "agreement": "They agree on its sign, and span 0.12 eV (4% of ωB97M-V's).", "of_which_eV": {"zero-point": -0.18, "spin–orbit": -0.32}}, {"dissociative ionisation": "e⁻ + IrHF → IrF⁺ + H + 2 e⁻", "eV": {"ωB97M-V": 12.19, "PBE0-D3(BJ)": 12.2, "r²SCAN-D4": 12.36, "B2GP-PLYP-D3(BJ)": 12.25, "CCSD(T)": 12.31}, "agreement": "They agree on its sign, and span 0.17 eV (1% of ωB97M-V's).", "of_which_eV": {"zero-point": -0.18, "spin–orbit": -0.2}, "dissociation_energy_of_IrHF⁺_into_these_in_ωB97M-V_eV": 2.8}, {"dissociative ionisation": "e⁻ + IrHF → IrF + H⁺ + 2 e⁻", "eV": {"ωB97M-V": 16.3, "PBE0-D3(BJ)": 16.5, "r²SCAN-D4": 16.48, "B2GP-PLYP-D3(BJ)": 16.4, "CCSD(T)": 16.54}, "agreement": "They agree on its sign, and span 0.24 eV (1% of ωB97M-V's).", "of_which_eV": {"zero-point": -0.18, "spin–orbit": -0.32}, "dissociation_energy_of_IrHF⁺_into_these_in_ωB97M-V_eV": 6.91}, {"dissociative attachment": "e⁻ + IrHF → IrF⁻ + H", "eV": {"ωB97M-V": 1.24, "PBE0-D3(BJ)": 1.13, "r²SCAN-D4": 1.09, "B2GP-PLYP-D3(BJ)": 1.07, "CCSD(T)": 1.03}, "agreement": "They agree on its sign, and span 0.21 eV (17% of ωB97M-V's).", "of_which_eV": {"zero-point": -0.19, "spin–orbit": 0.08}, "dissociation_energy_of_IrHF⁻_into_these_in_ωB97M-V_eV": 3.81}, {"dissociative attachment": "e⁻ + IrHF → IrF + H⁻", "eV": {"ωB97M-V": 2.08, "PBE0-D3(BJ)": 2.28, "r²SCAN-D4": 2.19, "B2GP-PLYP-D3(BJ)": 2.31, "CCSD(T)": 2.22}, "agreement": "They agree on its sign, and span 0.23 eV (11% of ωB97M-V's).", "of_which_eV": {"zero-point": -0.18, "spin–orbit": -0.32}, "dissociation_energy_of_IrHF⁻_into_these_in_ωB97M-V_eV": 4.65}, {"ion pair": "e⁻ + IrHF → IrF⁺ + H⁻ + e⁻", "eV": {"ωB97M-V": 11.42, "PBE0-D3(BJ)": 11.62, "r²SCAN-D4": 11.69, "B2GP-PLYP-D3(BJ)": 11.74, "CCSD(T)": 11.59}, "agreement": "They agree on its sign, and span 0.32 eV (3% of ωB97M-V's).", "of_which_eV": {"zero-point": -0.18, "spin–orbit": -0.2}}]}, {"parts": [{"species": "IrH", "name": "iridium monohydride", "spins": {"IrH": "triplet", "IrH⁺": "quartet", "IrH⁻": "doublet"}, "in_ωB97M-V_eV": {"adiabatic ionisation energy": 8.81, "adiabatic electron affinity": 1.14}}, {"species": "F", "name": "fluorine atom", "spins": {"F": "doublet", "F⁺": "triplet", "F⁻": "singlet"}, "in_ωB97M-V_eV": {"adiabatic ionisation energy": 17.43, "adiabatic electron affinity": 3.34}}], "thresholds": [{"bond dissociation energy at 0 K": "IrHF → IrH + F", "eV": {"ωB97M-V": 3.99, "PBE0-D3(BJ)": 3.84, "r²SCAN-D4": 4.06, "B2GP-PLYP-D3(BJ)": 3.86, "CCSD(T)": 3.91}, "agreement": "They agree on its sign, and span 0.22 eV (6% of ωB97M-V's).", "of_which_eV": {"zero-point": -0.08, "spin–orbit": 0.06}}, {"dissociative ionisation": "e⁻ + IrHF → IrH⁺ + F + 2 e⁻", "eV": {"ωB97M-V": 12.8, "PBE0-D3(BJ)": 12.65, "r²SCAN-D4": 12.9, "B2GP-PLYP-D3(BJ)": 12.68, "CCSD(T)": 12.64}, "agreement": "They agree on its sign, and span 0.26 eV (2% of ωB97M-V's).", "of_which_eV": {"zero-point": -0.08, "spin–orbit": 0.08}, "dissociation_energy_of_IrHF⁺_into_these_in_ωB97M-V_eV": 3.42}, {"dissociative ionisation": "e⁻ + IrHF → IrH + F⁺ + 2 e⁻", "eV": {"ωB97M-V": 21.42, "PBE0-D3(BJ)": 21.27, "r²SCAN-D4": 21.59, "B2GP-PLYP-D3(BJ)": 21.23, "CCSD(T)": 21.23}, "agreement": "They agree on its sign, and span 0.36 eV (2% of ωB97M-V's).", "of_which_eV": {"zero-point": -0.08, "spin–orbit": 0.07}, "dissociation_energy_of_IrHF⁺_into_these_in_ωB97M-V_eV": 12.03}, {"dissociative attachment": "e⁻ + IrHF → IrH⁻ + F", "eV": {"ωB97M-V": 2.86, "PBE0-D3(BJ)": 2.65, "r²SCAN-D4": 2.76, "B2GP-PLYP-D3(BJ)": 2.69, "CCSD(T)": 2.49}, "agreement": "They agree on its sign, and span 0.37 eV (13% of ωB97M-V's).", "of_which_eV": {"zero-point": -0.08, "spin–orbit": 0.17}, "dissociation_energy_of_IrHF⁻_into_these_in_ωB97M-V_eV": 5.42}, {"dissociative attachment": "e⁻ + IrHF → IrH + F⁻", "eV": {"ωB97M-V": 0.66, "PBE0-D3(BJ)": 0.62, "r²SCAN-D4": 0.78, "B2GP-PLYP-D3(BJ)": 0.51, "CCSD(T)": 0.56}, "agreement": "They agree on its sign, and span 0.27 eV (41% of ωB97M-V's).", "of_which_eV": {"zero-point": -0.08, "spin–orbit": 0.07}, "dissociation_energy_of_IrHF⁻_into_these_in_ωB97M-V_eV": 3.23}, {"ion pair": "e⁻ + IrHF → IrH⁺ + F⁻ + e⁻", "eV": {"ωB97M-V": 9.47, "PBE0-D3(BJ)": 9.43, "r²SCAN-D4": 9.61, "B2GP-PLYP-D3(BJ)": 9.33, "CCSD(T)": 9.3}, "agreement": "They agree on its sign, and span 0.31 eV (3% of ωB97M-V's).", "of_which_eV": {"zero-point": -0.08, "spin–orbit": 0.09}}]}], "notes": ["In ωB97M-V the lowest dissociative ionisation here is e⁻ + IrHF → IrF⁺ + H + 2 e⁻, at 12.19 eV. It's the lowest in the other methods too.", "In ωB97M-V the lowest dissociative attachment here is e⁻ + IrHF → IrH + F⁻, at 0.66 eV. It's the lowest in the other methods too."]}, "structures": [{"species": "IrHF", "spin": "doublet", "⟨S²⟩_in_ωB97M-V": 0.75, "spins_relaxed": ["doublet", "quartet"], "electronic_energies_of_other_low_spins_over_this_one_eV": {"quartet": {"ωB97M-V": 0.12, "PBE0-D3(BJ)": 0.1, "r²SCAN-D4": 0.1, "B2GP-PLYP-D3(BJ)": 0.18}}, "starts_relaxed": {"by the learned potential": 18, "by DFT": 10}, "in_ωB97X-D3(BJ)": {"parts": [{"part": "Ir", "count": 1, "Hirshfeld_charge_e": 0.29, "Hirshfeld_spin": 1.0}, {"part": "H", "count": 1, "distances_Å": {"Ir–H": 1.546}, "Hirshfeld_charge_e": -0.03, "Hirshfeld_spin": 0.0}, {"part": "F", "count": 1, "distances_Å": {"Ir–F": 1.883}, "Hirshfeld_charge_e": -0.26, "Hirshfeld_spin": 0.0}], "angles_degrees": {"F–Ir–H": [107]}, "zero_point_energy_eV": 0.221, "harmonic_wavenumbers_cm⁻¹": "510 657 2404", "atoms_Å": "Ir 0.000 0.000 0.000; H 1.455 0.427 -0.303; F -1.092 0.732 -1.348"}}, {"species": "IrHF⁺", "spin": "triplet", "⟨S²⟩_in_ωB97M-V": 2.01, "spins_relaxed": ["singlet", "triplet", "quintet"], "electronic_energies_of_other_low_spins_over_this_one_eV": {"singlet": {"ωB97M-V": 0.3, "PBE0-D3(BJ)": 0.32, "r²SCAN-D4": 0.24, "B2GP-PLYP-D3(BJ)": 0.33, "note": "This is a mixture of spins (⟨S²⟩ is 1.00 in ωB97M-V), so the pure singlet's gap may differ much. It's probably about twice as large."}}, "starts_relaxed": {"by the learned potential": 64, "by DFT": 18}, "in_ωB97X-D3(BJ)": {"parts": [{"part": "Ir", "count": 1, "Hirshfeld_charge_e": 0.96, "Hirshfeld_spin": 1.81}, {"part": "H", "count": 1, "distances_Å": {"Ir–H": 1.535}, "Hirshfeld_charge_e": 0.09, "Hirshfeld_spin": 0.0}, {"part": "F", "count": 1, "distances_Å": {"Ir–F": 1.795}, "Hirshfeld_charge_e": -0.05, "Hirshfeld_spin": 0.2}], "angles_degrees": {"F–Ir–H": [99]}, "zero_point_energy_eV": 0.236, "harmonic_wavenumbers_cm⁻¹": "622 761 2432", "atoms_Å": "Ir 0.000 0.000 0.000; H -1.160 -0.117 -0.998; F 1.298 0.482 -1.143"}}, {"species": "IrHF⁻", "spin": "triplet", "⟨S²⟩_in_ωB97M-V": 2.01, "spins_relaxed": ["singlet", "triplet", "quintet"], "electronic_energies_of_other_low_spins_over_this_one_eV": {"singlet": {"ωB97M-V": 0.43, "PBE0-D3(BJ)": 0.43, "r²SCAN-D4": 0.48, "B2GP-PLYP-D3(BJ)": 0.46, "note": "This is a mixture of spins (⟨S²⟩ is 1.00 in ωB97M-V), so the pure singlet's gap may differ much. It's probably about twice as large."}}, "starts_relaxed": {"by the learned potential": 44, "by DFT": 18}, "in_ωB97X-D3(BJ)": {"parts": [{"part": "Ir", "count": 1, "Hirshfeld_charge_e": -0.38, "Hirshfeld_spin": 1.9}, {"part": "H", "count": 1, "distances_Å": {"Ir–H": 1.645}, "Hirshfeld_charge_e": -0.19, "Hirshfeld_spin": 0.02}, {"part": "F", "count": 1, "distances_Å": {"Ir–F": 2.005}, "Hirshfeld_charge_e": -0.43, "Hirshfeld_spin": 0.08}], "angles_degrees": {"F–Ir–H": [180]}, "zero_point_energy_eV": 0.207, "harmonic_wavenumbers_cm⁻¹": "438 440 464 2004", "atoms_Å": "Ir 0.000 0.000 0.000; H 1.439 -0.272 0.750; F -1.754 0.332 -0.913"}}], "notes_on_the_results": {"doubts": ["ωB97M-V is 0.37 eV from CCSD(T) for e⁻ + IrHF → IrH⁻ + F, so the main value is unsure.", "The spin–orbit shift, which is only rough for a transition metal's ions, is 0.32 eV for e⁻ + IrHF → IrF + H⁻ (and over 0.3 eV for 2 more thresholds).", "The quartet of IrHF lies too close to its doublet to be sure of its spin.", "In the reference determinant of B2GP-PLYP-D3(BJ), IrH⁻ is a mixture of spins (⟨S²⟩ is 1.06, against 0.75 for a pure doublet), which makes B2GP-PLYP-D3(BJ) less sure.", "The lowest state of IrHF⁻ at the neutral's structure differs from the neutral's by more than one electron's orbital, so a spectrum's first strong band may be another's."]}, "run_times": ["search over shapes, conformers and spins, with the learned potential OrbMol-v2, 2 runs (2 to 3 atoms): 12 to 14 s each on 4 vCPUs (AMD EPYC).", "ωB97X-D3(BJ) relaxations of a neutral species, with its vibrations, and its single points in four functionals and with spin–orbit coupling, and its ions at that structure, its Hartree–Fock orbitals and its dipole in small fields, in PySCF, 5 runs (1 to 3 atoms): 6 to 491 s each on 4 vCPUs (AMD EPYC).", "CCSD(T) in a quadruple-zeta basis, in PySCF, 6 runs (2 to 3 atoms): 102 to 215 s each on 8 vCPUs (AMD EPYC, Intel Xeon).", "search over the ions' shapes, conformers and spins, with the learned potential OrbMol-v2 (3 atoms): 21 s on 4 vCPUs (AMD EPYC).", "ωB97X-D3(BJ) relaxations of a cation, with its vibrations, and its single points in four functionals and with spin–orbit coupling, in PySCF, 5 runs (1 to 3 atoms): 4 to 519 s each on 4 vCPUs (AMD EPYC).", "ωB97X-D3(BJ) relaxations of an anion, with its vibrations, and its single points in four functionals and with spin–orbit coupling, in PySCF, 5 runs (1 to 3 atoms): 4 to 497 s each on 4 vCPUs (AMD EPYC).", "CCSD(T) in a quadruple-zeta basis, in PySCF, 9 runs (1 to 2 atoms): 4 to 97 s each on 4 vCPUs (AMD EPYC, Intel Xeon)."]}